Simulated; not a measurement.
{"formula": "SrCuAu4Zn2", "space_group": "R-3m", "property": "Mössbauer parameters", "of": {"nucleus": "197Au"}, "method": {"name": "r²SCAN", "program": "dft", "known_error": "Those of linear gold(I) were 11 to 38% too small, and those of square-planar gold(III) up to 1.9 mm/s off, most of all where the measured one is near zero."}, "notes": ["Spin–orbit coupling is left out, which can move the gradients at and beside Au. In our tests it moved some heavy elements' by next to nothing, and Bi's in Bi₂Se₃ by over half.", "The line was fitted to shifts from −1.47 to +2.45 mm/s, so one outside that range may be further off."], "caution": "Some of these results are doubtful; see the notes after them.", "structure": {"cell": {"a": 4.392, "c": 27.576}, "sites": [["Sr", "3a", 0, 0, 0], ["Cu", "3b", 0, 0, 0.5], ["Au", "6c", 0, 0, 0.1347], ["Au", "6c", 0, 0, 0.4061], ["Zn", "6c", 0, 0, 0.2355]], "relaxed_in": "r²SCAN", "starting_structure": "a calculated one from the Alexandria database"}, "values": {"sites": {"Au1": {"isomer_shift_mm_per_s": null, "quadrupole_splitting_mm_per_s": 0.83, "Vzz_1e21_V_per_m2": 7.8, "asymmetry": 0, "Vzz_axis": "along c (towards a neighbouring Zn)"}, "Au2": {"isomer_shift_mm_per_s": null, "quadrupole_splitting_mm_per_s": 0.12, "Vzz_1e21_V_per_m2": 1.16, "asymmetry": 0, "Vzz_axis": "along c (towards a neighbouring Cu)"}}}, "ground_state": {"method": "r²SCAN", "program": "dft", "energy_above_hull_meV_per_atom": 95, "magnetic_order": "none"}, "notes_on_the_results": {"notes": ["The parameters are for atoms at rest. Velocities are for the γ ray of 77.3 keV. The splitting has the sign of eQVzz, for the ground level's tabulated quadrupole moment Q of +547 mb (Stone, IAEA, INDC(NDS)-0833, 2021). A site's number counts its element's sites in the structure's order.", "At Au1 the isomer shift comes out as +1.89 mm/s.", "At Au2 the isomer shift comes out as +5.32 mm/s.", "At Au2, a coarser mesh of k-points changes the quadrupole splitting by 0.02 mm/s.", "By Löwdin's projections in the DFT code, Au1's d orbitals hold 9.78 electrons, and dxy + dx²−y² − (dxz + dyz)/2 − dz² is 0.00, with z along the axis of Vzz; Au2's d orbitals hold 9.74 electrons, and dxy + dx²−y² − (dxz + dyz)/2 − dz² is −0.02, with z along the axis of Vzz. These counts move charge from anions to cations, so they compare only between sites with like neighbours, and to about 0.03 electron. A positive imbalance makes Vzz more positive, but uneven p orbitals, which aren't counted, often outweigh it.", "The isomer shift is against a source in Pt, from the density at the nucleus by a straight line that is fitted to the measured shifts of 12 sites. It misses those by nearly a fifth of their range, so the shift isn't given as a value."]}, "run_times": {"this_property": ["r²SCAN single point with electric field gradients (8 atoms, 2,700 k-points): 2.3 min on 4 vCPUs (Intel Xeon).", "r²SCAN single point with electric field gradients on a coarser k-mesh as a check (8 atoms, 1,350 k-points): 62 s on 4 vCPUs (Intel Xeon).", "r²SCAN single point (8 atoms, 722 k-points): 61 s on 4 vCPUs (Intel Xeon).", "Together these used 18 vCPU-minutes."]}}